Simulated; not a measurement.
{"formula": "NaClF2", "space_group": "P6_3/mmc", "property": "Bader charges", "method": {"name": "r²SCAN, with Bader's analysis of the density", "program": "our DFT code", "known_error": "In our tests on over 100 crystals, our DFT code's and VASP's mean charges of an element differed by 0.01 e in the median, and by about 0.3 e at most, in perchlorates, where our DFT code's match a calculation with all the electrons."}, "notes": ["A Bader charge is not an oxidation state: in a salt it's usually smaller, and in an alloy it also counts how the atoms share the space.", "Our own script averages the atoms' charges, and gives any maximum of the density on a bond between two like atoms of a non-metal or metalloid to those atoms.", "The remaining notes are on the crystal's structure and ground state.", "The gap of a halide in r²SCAN is typically 25 to 35% too narrow, by our tests."], "values": {"mean_charges_e": {"Na": 0.92, "Cl": 0.32, "F": -0.62}, "mean_basin_volumes_Å3": {"Na": 8.8, "Cl": 26.4, "F": 15.9}}, "structure": {"cell": {"a": 3.684, "c": 11.413}, "sites": [["Na", "2a", 0, 0, 0], ["Cl", "2c", "1/3", "2/3", 0.25], ["F", "4f", "1/3", "2/3", 0.0849]], "relaxed_in": "r²SCAN", "starting_structure": "a calculated one from the Alexandria database"}, "ground_state": {"method": "r²SCAN", "program": "our DFT code", "energy_above_hull_meV_per_atom": 9, "magnetic_order": "none"}, "run_times": {"this_property": ["Our DFT code, r²SCAN single point with Bader charges (8 atoms, 400 k-points): 7 s on 4 vCPUs (Intel Xeon)."]}}